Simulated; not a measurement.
{"formula": "Ba2SiSe5", "space_group": "Cm", "property": "band gap", "method": {"name": "HSE06, without phonons or spin–orbit coupling, but for the values that name the coupling", "program": "dft", "known_error": "In our tests on 150 semiconductors to which it gave 1 to 4 eV, HSE06 missed the measured gap by 0.3 eV on average, and was up to about 1 eV too narrow in ionic ones."}, "notes": ["HSE06's band edges were sought on its k-mesh, at points where the ground state's bands lie at or near their edges, and where its own levels pointed to a narrower gap. So a place that symmetry doesn't fix is usually taken from those bands, and is only rough.", "In our tests on 16 gaps under 4 eV, HSE06 with the coupling was 0.2 eV narrower than measured on average, and it can be 1 eV narrower in an ionic crystal.", "Coordinates of k are in the reciprocal axes of the conventional cell."], "values": {"band_gap_eV": 1.75, "gap_type": "indirect", "valence_top_at": "near k = (0.07, 0, 0.18)", "conduction_bottom_at": "near k = (0, 0.33, 0.5)", "least_direct_gap_eV": 1.82, "least_direct_gap_at": "zone-boundary point k = (0, 0, 0.5)", "band_gap_with_spin_orbit_eV": 1.68}, "structure": {"cell": {"a": 8.641, "b": 10.476, "c": 7.072, "beta": 130.83}, "sites": [["Ba", "4b", 0, 0.2386, 0], ["Si", "2a", 0.1304, 0, 0.6521], ["Se", "2a", 0.3118, 0, 0.0674], ["Se", "2a", 0.3474, 0, 0.5579], ["Se", "2a", 0.6891, 0, 0.9431], ["Se", "4b", 0.4771, 0.3085, 0.5077]], "relaxed_in": "r²SCAN+rVV10", "starting_structure": "a calculated one from the Alexandria database"}, "ground_state": {"method": "r²SCAN+rVV10", "program": "dft", "energy_above_hull_meV_per_atom": 88, "band_gap_eV": 1.17, "magnetic_order": "none"}, "notes_on_the_results": {"notes": ["The gap with spin–orbit coupling is HSE06's, less the 0.07 eV that the coupling takes from the gap in r²SCAN on this structure."]}, "run_times": {"this_property": ["HSE06 single point with band energies (8 atoms, 60 k-points, bands at 6 k-points): 32 s on 16 vCPUs (AMD EPYC).", "r²SCAN single point, 2 runs (8 atoms): 9 s (45 k-points) and 22 s (168 k-points) on 4 vCPUs (AMD EPYC).", "r²SCAN single point with band energies, 3 runs (8 atoms, 45 k-points): from 11 s (bands at 10 k-points) to 22 s (bands at 70 k-points) on 4 vCPUs (AMD EPYC), summing to 47 s.", "r²SCAN+SOC single point with band energies (8 atoms, 45 k-points, with a search for the band edges over many further k-points): 30 s on 16 vCPUs (AMD EPYC).", "Together these used 22 vCPU-minutes.", "Of these, the runs added for a study of the band edges with spin–orbit coupling (methods run: r²SCAN, r²SCAN+SOC) used 13 vCPU-minutes.", "A calculation may also rest on runs that weren't added for it."]}}